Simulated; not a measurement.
{"formula": "Li8Bi2PdO10", "space_group": "C2/m", "property": "surface energy and band edges", "of": {"face": "(0 1 0)", "termination": "Li8Bi2PdO10, with Li8Bi2PdO10 at 2.11 Å beneath it as cut"}, "method": {"name": "r²SCAN on a slab, with HSE06 for the band edges that are marked so", "program": "dft", "known_error": "In our tests on ten faces, ionisation energies were on average 0.4 eV off in HSE06 and 0.8 in r²SCAN, and up to 1.1 and 1.7 too low (MgO), and seven faces' affinities 0.3 and 0.4 eV off on average, and up to 0.9 and 1.2; the surface energy is untested."}, "notes": ["The band edges are the crystal's own, and leave out the face's states in the gap.", "The cut breaks 15.6 Li–O (2.12 to 2.14 Å) and 3.9 Bi–O (2.12 Å) bonds per nm², for the two new faces together.", "The slab is bare and stoichiometric. A learned potential (PET-OMat) chose its cut and starting positions, from which r²SCAN relaxed it, with its middle held. A reconstruction may have been missed.", "The remaining notes are on the crystal's structure and ground state.", "In our tests on compounds of Rh, Ir, Pd, Pt or Au with oxygen or a halogen, the gap in r²SCAN was typically 30 to 50% narrower than HSE06's, which may itself be too wide."], "structure": {"cell": {"a": 9.665, "b": 4.212, "c": 11.031, "beta": 105.58}, "sites": [["Li", "4i", 0.0831, 0, 0.613], ["Li", "4i", 0.2484, 0, 0.907], ["Li", "4i", 0.3798, 0, 0.5391], ["Li", "4i", 0.4513, 0, 0.1972], ["Bi", "4i", 0.1834, 0, 0.2804], ["Pd", "2a", 0, 0, 0], ["O", "4i", 0.0362, 0, 0.8299], ["O", "4i", 0.1293, 0, 0.4463], ["O", "4i", 0.2121, 0, 0.0917], ["O", "4i", 0.326, 0, 0.7389], ["O", "4i", 0.4002, 0, 0.3592]], "relaxed_in": "r²SCAN", "starting_structure": "a measured one from the Crystallography Open Database", "slab": {"atoms": 168, "thickness_A": 16.8, "surface_cell": {"a": 9.66, "b": 11.03, "gamma": 74.4}}}, "values": {"surface_energy_J_per_m2": 0.67, "ionisation_energy_eV": 5.33, "electron_affinity_eV": 3.84, "ionisation_energy_hse06_eV": 6.19, "electron_affinity_hse06_eV": 3.62, "gap_at_face_eV": 1.31, "empty_surface_states_below_conduction_bottom_eV": 0.19, "tensile_surface_stress_averaged_over_directions_N_per_m": 0.9, "outer_atoms_move_out_from_slab_middle_A": {"O": {"least": -0.05, "greatest": 0.08}, "Li": -0.07, "Bi": -0.04, "Pd": -0.04}}, "ground_state": {"method": "r²SCAN", "program": "dft", "energy_above_hull_meV_per_atom": 0, "magnetic_order": "none"}, "notes_on_the_results": {"notes": ["The values leave out spin–orbit coupling, which takes the crystal's gap from 1.50 to 1.48 eV, and can move both band edges."]}, "run_times": {"this_property": ["The learned potential PET-OMat, first guess at the structure, which DFT may not use (21 atoms): 11 s on 4 vCPUs (AMD EPYC).", "The learned potential PET-OMat, screening and relaxations of candidate slabs, 4 runs: from 60 s (at most 128 atoms, 1 face) to 8.7 min (at most 128 atoms, 17 faces) on 16 vCPUs, summing to 15 min.", "r²SCAN relaxation in a fixed cell, 7 runs (cell with vacuum): from 10 s (21 atoms, 16 k-points, 7 steps) to 3.8 min (168 atoms, 18 k-points, 5 steps) on 16 vCPUs (AMD EPYC), summing to 9.1 min.", "r²SCAN single point, 4 runs (21 atoms): from 11 s (9 k-points, cell with vacuum) to 18 s (75 k-points) on 4 vCPUs (AMD EPYC), summing to 57 s.", "r²SCAN single point, 8 runs: from 13 s (42 atoms, 25 k-points, cell with vacuum) to 5.3 min (168 atoms, 39 k-points, cell with vacuum) on 16 vCPUs (AMD EPYC), summing to 11 min.", "r²SCAN single point with band energies, 2 runs (cell with vacuum): 29 s (42 atoms, 25 k-points, bands at 43 k-points) and 2.2 min (168 atoms, 6 k-points, bands at 14 k-points) on 16 vCPUs (AMD EPYC).", "r²SCAN single point with band energies, 2 runs (21 atoms, bands at 1 k-point): 10 s (50 k-points) and 19 s (100 k-points) on 4 vCPUs (AMD EPYC).", "HSE06 single point with band energies (21 atoms, 100 k-points, bands at 4 k-points): 54 s on 16 vCPUs (AMD EPYC).", "HSE06 single point, 3 runs (cell with vacuum): from 12 s (21 atoms, 9 k-points) to 3.8 min (105 atoms, 5 k-points) on 16 vCPUs (AMD EPYC), summing to 6.3 min.", "Together these used 12 vCPU-hours.", "These runs were for 3 cuts of its faces together."]}}